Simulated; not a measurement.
{"formula": "Sr(OH)I", "space_group": "Pnma", "property": "large polarons", "method": {"name": "r²SCAN, by Fröhlich's model and Feynman's solution of it, from the band masses, the Born charges and the vibrations at Γ", "program": "dft", "known_error": "In our tests on six simple semiconductors and halides, the electrons' coupling lay within 20% of the value that follows from measurements in five (listed by Devreese, arXiv:cond-mat/0004497) and was half of it in CuCl (whose measured phonon we took from memory), and holes, edges of d or f bands and compounds of Pb, Bi or Po weren't tested."}, "notes": ["Spin–orbit coupling is left out. Where an edge is made of the levels of I, other than s levels, it can change that carrier's mass severalfold, and the other values change with the mass.", "Masses are in electron masses, at the polar phonons' energy from each band edge, and α is the Fröhlich coupling. The model leaves out short-range forces, which can trap a carrier whatever its α.", "Here k is in the reciprocal vectors of the cell that is given.", "The remaining notes are on the crystal's structure and ground state.", "The gap in r²SCAN is typically 20 to 30% too narrow, by our tests.", "With spin–orbit coupling a gap in r²SCAN is usually too narrow, so it needn't be nearer the real one than the gap without."], "values": {"electron_frohlich_coupling": 2.62, "electron_polaron_binding_meV": 67, "electron_polaron_mass_m_e": 0.55, "hole_frohlich_coupling": 5.93, "hole_polaron_binding_meV": null, "hole_polaron_mass_m_e": null, "mean_longitudinal_polar_phonon_meV": 25}, "structure": {"cell": {"a": 7.754, "b": 4.26, "c": 10.823}, "sites": [["Sr", "4c", 0.1779, 0.25, 0.0792], ["O", "4c", 0.3678, 0.25, 0.4692], ["H", "4c", 0.2834, 0.25, 0.4037], ["I", "4c", 0.4736, 0.25, 0.8203]], "relaxed_in": "r²SCAN", "starting_structure": "a calculated one from the Materials Project"}, "ground_state": {"method": "r²SCAN", "program": "dft", "energy_above_hull_meV_per_atom": 0, "magnetic_order": "none"}, "notes_on_the_results": {"notes": ["ε∞ is 3.38 and ε₀ is 9.07, and 1/ε∞ − 1/ε₀, as a mean over directions, is 0.184. The longitudinal polar modes that screen most lie between 12 and 73 meV. One mean stands for them only roughly.", "Electrons, at Γ: the conductivity mass is 0.32, and α uses ⟨√m⟩² = 0.32. Summed over the polar modes, α is 2.62, and with a mean phonon of 25 meV the length √(ħ/2mω) is 22.0 Å. The polaron is bound by 67.1 meV, and its mass is 0.55.", "Holes, at Γ: the conductivity mass is 1.0, and α uses ⟨√m⟩² = 1.7. Summed over the polar modes, α is 5.93, and with a mean phonon of 24 meV the length √(ħ/2mω) is 9.6 Å. The polaron is bound by 162 meV, and its mass is 17. With the band's anisotropy, the coupling adds to the polaron's mass, to first order, as α = 9.54 would in a round band. By direction and band, the masses run from about 0.38 to 12 or more, so one mass stands for them only roughly. The polaron's binding and mass count as no value, since so strongly coupled a carrier may well trap itself and hop, which a large polaron's model doesn't describe. Another valley at a point near k = (0, 0.41, 0), 0.11 eV further from the gap, is left out.", "Each band within 0.12 eV of an edge is calculated out to 0.4 Å⁻¹ from it, and interpolated smoothly between the calculated directions. The conductivity mass is from the carriers' mean squared speed in those bands, by Boltzmann's weights. Their kT is set to two fifths of the phonons' energy, so that a parabolic band's current would be carried at that energy.", "For the coupling and the range of masses, a band is taken as a parabola in each direction, which understates α and the polaron's mass where it flattens further out. Where it doesn't reach the phonons' energy, the parabola is fitted where it comes nearest to that, and is rough. In the coupling, a split-off band counts by its Boltzmann factor at 300 K, or is left out if it's over 0.04 eV away and flat in some direction. A polaron's mass is the conductivity mass times the factor that Feynman's whole solution gives for the ellipsoid that best fits its band."]}, "run_times": {"this_property": ["r²SCAN DFPT Γ-point phonons, permittivity and Born charges with their ground state (16 atoms, 36 k-points, further k-points of its own for the field's response): 33 s on 16 vCPUs (AMD EPYC).", "r²SCAN single point with band energies (16 atoms, 36 k-points, bands at 56 k-points): 6 s on 16 vCPUs (AMD EPYC).", "r²SCAN single point with band energies, 3 runs (16 atoms, 36 k-points, bands at 7 k-points): 14 s each on 4 vCPUs (Intel Xeon), summing to 42 s.", "r²SCAN single point with band energies (16 atoms, 36 k-points, bands at 169 k-points): 60 s on 4 vCPUs (Intel Xeon).", "Together these used 17 vCPU-minutes."]}}